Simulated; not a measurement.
{"formula": "NiGe2", "space_group": "Cmce", "property": "pair of antisites", "of": {"defect": "Ge and Ni on each other's sites", "charge": 0}, "method": {"name": "r²SCAN supercell, relaxed in a fixed cell", "program": "dft", "known_error": "It wasn't checked against measurement; in seven tests a larger cell changed it by up to 0.34 eV, and may change it by more where the two atoms aren't neighbours or leave their sites."}, "notes": ["Two nearby atoms of unlike elements, from among Ge and Ni, were exchanged in a supercell of 72 atoms that repeats every 10.8 Å, and all atoms were relaxed in the fixed cell.", "An element's sites are numbered in the order in which the structure lists them.", "The remaining notes are on the crystal's structure and ground state.", "A real form can lie above another if it is made at high pressure or temperature. DFT can also misrank two forms, as r²SCAN puts rutile above anatase, and hcp Co above bcc."], "values": {"energy_to_exchange_two_nearby_atoms_eV": 1.67}, "structure": {"cell": {"a": 10.806, "b": 5.74, "c": 5.731}, "sites": [["Ni", "8d", 0.1156, 0, 0], ["Ge", "8e", 0.25, 0.2445, 0.25], ["Ge", "8f", 0, 0.1546, 0.3434]], "relaxed_in": "r²SCAN", "starting_structure": "a calculated one from the Materials Project"}, "ground_state": {"method": "r²SCAN", "program": "dft", "energy_above_hull_meV_per_atom": 89, "magnetic_order": "none"}, "notes_on_the_results": {"notes": ["The cheapest pair is Ge1–Ni (2.48 Å), whose exchange takes 1.67 eV.", "The mean distance to the atoms that were nearest to each site goes from 2.49 to 2.56 Å with Ni on Ge1's site (1 Ge and 3 Ni, which end at 2.37 to 2.74 Å) and from 2.50 to 2.62 Å with Ge on Ni's site (2 Ni and 7 Ge, which end at 2.37 to 2.84 Å).", "A learned potential (PET-OMat) gave DFT its first guesses, and found no other low minimum by pushing the atoms around this pair, leaving aside any in which it goes back. Also relaxed: Ge1–Ni (2.51 Å), 0.04 eV higher; Ge2–Ni (2.49 Å), 0.30 eV higher; Ge2–Ni (2.51 Å), 0.33 eV higher. Part of that comparison is only on the relaxation's coarser k-points.", "The remaining notes are on the crystal's structure and ground state.", "Another structure of this formula, one built by analogy with a form of NiSi₂, in space group Fm-3m, lies 26 meV per atom below the crystal."]}, "run_times": {"this_property": ["The learned potential PET-OMat, relaxations of a supercell with an antisite pair (72 atoms, 4 defect positions): 38 s on 16 vCPUs (Intel Xeon).", "r²SCAN relaxation in a fixed cell, 5 runs (72 atoms, 16 k-points): from 97 s (4 steps) to 3.5 min (5 steps) on 16 vCPUs (AMD EPYC), summing to 12 min.", "r²SCAN single point, 11 runs: from 17 s (12 atoms, 864 k-points) to 9.8 min (72 atoms, 144 k-points) on 16 vCPUs, summing to 47 min.", "r²SCAN single point (12 atoms, 96 k-points): 10 s on 4 vCPUs (AMD EPYC).", "Together these used 16 vCPU-hours.", "Its runs, timed or not, include those on the perfect crystal."]}}